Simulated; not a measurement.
{"title": "H* + H* → H₂(g), at neighbouring atoms of two dimers in one row (Si–H and Si–H) on Si(001)-2×1, calculated in a cell of four dimers", "sort": "recombinative desorption", "process": "epitaxy on Si from the vapour, or its doping, pretreatment or contamination", "equation": "H* + H* → H₂(g)", "surface": "Si(001)-2×1, calculated in a cell of four dimers: rows of dimers, four to a cell. It is clean but for the reacting site. The site is neighbouring atoms of two dimers in one row (Si and Si), which each bear H. In the equation, * marks a group on the surface.", "series": [{"series": "recombinative desorption, as the face changes (reaction: H* + H* → H₂(g); crystal: Si; cover of the other sites: none; at neighbouring atoms of two dimers in one row (Si–H and Si–H))", "what_changes": "the face", "here": "(001)-2×1 in a cell of four dimers"}, {"series": "recombinative desorption, as the site changes (reaction: H* + H* → H₂(g); crystal: Si; face: (001)-2×1 in a cell of four dimers; cover of the other sites: none)", "what_changes": "the site", "here": "at neighbouring atoms of two dimers in one row (Si–H and Si–H)"}, {"series": "recombinative desorption, as the reaction changes (crystal: Si; face: (001)-2×1 in a cell of four dimers; cover of the other sites: none; site: neighbouring atoms of two dimers in one row)", "what_changes": "the reaction", "here": "H* + H* → H₂(g), at neighbouring atoms of two dimers in one row (Si–H and Si–H)"}, {"series": "recombinative desorption, as the cover of the other sites changes (reaction: H* + H* → H₂(g); crystal: Si; face: (001)-2×1 in a cell of four dimers; at neighbouring atoms of two dimers in one row (Si–H and Si–H))", "what_changes": "the cover of the other sites", "here": "none"}], "method": {"slab": "The slab has 7 atomic layers, and was built at the bulk's r²SCAN+rVV10 lattice constants. Its lowest two layers are held, as is the underside's ending of H. The top's reconstruction and cover were chosen, and weren't tested against others. For this record DFT relaxed all but the 32 held atoms of the slab's 74 (Si₅₆H₁₈), in a periodic cell of 10.87 by 10.87 Å at 90° (1.18 nm²) that is 22.5 Å high.", "dft": "Plane-wave PAW DFT in our DFT code, with a cutoff of 510 eV (around which the plane waves fade out), a 2×2 mesh of k-points shifted from Γ by 0.5 and 0.5 of a step, Gaussian smearing of 0.02 eV and a dipole correction. Each gas is one molecule in a box, at the same cutoff. Structures were converged on r²SCAN+rVV10's own forces, to 0.03 eV/Å unless a doubt says otherwise, by our optimiser, in which a learned potential only chooses the next point. Each energy is then a single point with a search for lower electronic states, magnetic ones included. The values in HSE06-D3(BJ), rev-vdW-DF2 and RPBE are such single points on r²SCAN+rVV10's structures, and not those methods' own minima or saddles. RPBE has no dispersion term, so can put a state that dispersion binds, as it does a large adsorbed molecule, far too high.", "search": "Paths were searched with the potential PET-MAD (PET-MAD-S 1.6, learned from r²SCAN without spin), with D3(BJ) added. From 1 choice of reacting atoms it relaxed 96 poses with the bonds half made, tried to climb from 2 of them to saddles, and drove the bonds from 10 other starts, and found 12 paths, repeats included. One of the lowest paths was then tried in DFT. Each saddle has a negative curvature in DFT, and was followed down on both sides. A lower path, or another reaction altogether, may exist.", "zero_point_terms": "They are harmonic, from the vibrations of 9 atoms at and around the reacting bonds, with all the others held. Each is for r²SCAN+rVV10's own states, and needn't suit a method whose value is between others."}, "known_errors": ["This sort of step missed our check against measurements. Against 6 measured barriers to the desorption of H₂ from Si, Ge and diamond, and of HCl and HBr from Ge, with zero-point terms added and the lowest of our mechanisms for each, r²SCAN+rVV10 was off by 0.33 eV on average (15% of their mean size), and too high in 4. On the same structures the error was 0.34 eV (15%) in HSE06-D3(BJ), 0.43 eV (19%) in rev-vdW-DF2, 0.49 eV (21%) in RPBE. Of 8 differences over 0.3 eV between those cases, r²SCAN+rVV10 had the right sign in 8, and was off by 0.63 eV (39%) on average. Most of the references rest on desorption peaks with an assumed prefactor, and are uncertain by about 15%. The largest misses, on diamond, are each for one mechanism. ", "In 94 random steps of this kind, a second search with two to four times the tries found a path more than 0.1 eV lower, or one with no barrier, in 6, where barriers averaged 1.0 eV. Six slower ones hadn't ended, and neither search can find a mechanism that wasn't among its routes.", "On our structures, mostly of non-metals, VASP's single points repeated 133 of r²SCAN+rVV10's barriers to 0.008 eV on average (1% of their mean size), and 159 reaction energies to 0.012 eV (1%). A finer k-mesh moved such values by under 0.01 eV on average (under 1%), and by 0.17 eV at most.", "Energies are electronic ones, extrapolated to no smearing, with no zero-point, thermal or entropy terms and no spin–orbit coupling. They hold for this slab and coverage, and the slab's size wasn't varied for this case."], "doubts": ["Some of these results are doubtful; see the notes after them."], "reacting_bonds": {"site_and_mechanism": "the two groups join and leave", "bonds_to_form": ["H73–H74"], "bonds_to_break": ["Si6–H73", "Si7–H74"]}, "outcome": "One saddle was found on the path.", "values": [{"quantity": "barrier", "definition": "The energy of the saddle less that of the surface before the step.", "eV": {"r²SCAN+rVV10": 2.26, "HSE06-D3(BJ)": 2.23, "rev-vdW-DF2": 2.01, "RPBE": 2.06}, "agreement": "The slab's 3 methods with dispersion span 0.25 eV, or 11% of r²SCAN+rVV10's value.", "zero_point_term_to_add_eV": {"r²SCAN+rVV10": -0.1}}, {"quantity": "reverse barrier", "definition": "The energy of the saddle less that of the path's end.", "eV": {"r²SCAN+rVV10": 0.13, "HSE06-D3(BJ)": 0.14, "rev-vdW-DF2": 0.07, "RPBE": 0.15}, "agreement": "The slab's 3 methods with dispersion span 0.07 eV, or 54% of r²SCAN+rVV10's value.", "zero_point_term_to_add_eV": {"r²SCAN+rVV10": 0.04}}, {"quantity": "reaction energy", "definition": "The energy of the products apart less that of the surface before the step. It's negative where the step releases energy. The surface after is the lowest of 3 relaxed forms.", "eV": {"r²SCAN+rVV10": 1.97, "HSE06-D3(BJ)": 1.86, "rev-vdW-DF2": 1.52, "RPBE": 1.38}, "agreement": "The slab's 3 methods with dispersion agree on the sign, and span 0.45 eV, or 23% of r²SCAN+rVV10's value. RPBE, without dispersion, has the same sign as r²SCAN+rVV10.", "zero_point_term_to_add_eV": {"r²SCAN+rVV10": -0.16}}, {"quantity": "reaction energy before anything leaves", "definition": "The energy of the path's end less that of the surface before the step.", "eV": {"r²SCAN+rVV10": 2.12, "HSE06-D3(BJ)": 2.09, "rev-vdW-DF2": 1.94, "RPBE": 1.91}, "agreement": "The slab's 3 methods with dispersion agree on the sign, and span 0.18 eV, or 8% of r²SCAN+rVV10's value. RPBE, without dispersion, has the same sign as r²SCAN+rVV10.", "zero_point_term_to_add_eV": {"r²SCAN+rVV10": -0.14}}, {"quantity": "desorption energy of what leaves", "definition": "The energy of the products apart less that of the path's end. It includes the surface's relaxation afterwards, and no barrier to it was searched for.", "eV": {"r²SCAN+rVV10": -0.15, "HSE06-D3(BJ)": -0.23, "rev-vdW-DF2": -0.43, "RPBE": -0.53}, "agreement": "The slab's 3 methods with dispersion agree on the sign, and span 0.28 eV, or 187% of r²SCAN+rVV10's value. RPBE, without dispersion, has the same sign as r²SCAN+rVV10.", "zero_point_term_to_add_eV": {"r²SCAN+rVV10": -0.02}}], "rate_constants": {"about": "log₁₀ of rates in s⁻¹ over one saddle at one site, by harmonic transition-state theory. Each takes its method's energies, and r²SCAN+rVV10's quantum vibrations of the atoms that the zero-point terms cover, with those under 50 cm⁻¹ raised to that. The spread is that of the methods with dispersion. It isn't the whole error, since tunnelling, other paths, anharmonic motion and the other atoms' entropy are left out. None is given where a barrier is too low for the theory, or from a molecule that the method binds by under 3kT. They haven't been checked against measurements, and aren't rates of growth or etching.", "tables": [{"of": "From the surface before the step over the saddle.", "rates": [{"celsius": 400, "log10_per_second": {"r²SCAN+rVV10": -2.3, "HSE06-D3(BJ)": -2.1, "rev-vdW-DF2": -0.5, "RPBE": -0.8}, "spread_in_decades": 1.8}, {"celsius": 600, "log10_per_second": {"r²SCAN+rVV10": 1.5, "HSE06-D3(BJ)": 1.7, "rev-vdW-DF2": 3.0, "RPBE": 2.7}, "spread_in_decades": 1.5}, {"celsius": 800, "log10_per_second": {"r²SCAN+rVV10": 4.0, "HSE06-D3(BJ)": 4.1, "rev-vdW-DF2": 5.1, "RPBE": 4.9}, "spread_in_decades": 1.1}, {"celsius": 1000, "log10_per_second": {"r²SCAN+rVV10": 5.6, "HSE06-D3(BJ)": 5.7, "rev-vdW-DF2": 6.6, "RPBE": 6.4}, "spread_in_decades": 1.0}]}]}, "notes": ["HSE06-D3(BJ)'s values are less sure, since the program warned of the surface before the step, the saddle, the path's end and the surface after the step (dispersion reference change).", "RPBE's values are less sure, since the program warned of the path's end (changed spin)."], "states": {"about": "All of these are r²SCAN+rVV10's, unless a key names another method. An atom's number is its place in the cell, and a bonded neighbour is any atom within about 1.3 times the sum of the covalent radii, which at a saddle can be a mere contact. Energies count from the surface before the step, with any arriving gas far away. An imaginary wavenumber is from DFT's curvature along a direction that the optimiser's model gave, so its size is a lower limit. Stiff vibrations are the harmonic ones above 1300 cm⁻¹, of the atoms around the reacting bonds alone. Bader's charges are left out where their basins were doubtful, and on a slab with covalent bonds between like atoms, where their signs can mislead. Löwdin's are on another scale, and are too positive by the electrons that their orbitals miss, as their mean shows. Atoms' moments are Hirshfeld's. A slab's gap and edges are those of the whole thin slab at its k-points, surface states and underside included, so they aren't the material's own. Those points omit Γ, so they can overstate even the slab's gap, and serve only to compare states. Where a molecule has no bound empty level, its LUMO is a state of its box. The dipole is the whole cell's, and is positive where its positive end is on top.", "in_order": [{"state": "the surface before the step", "is": "a minimum", "energy_eV": 0.0, "lengths_Å": {"H73–H74": 3.87, "Si6–H73": 1.49, "Si7–H74": 1.49}, "stiff_vibrations_per_cm": [2164, 2167], "bonded_neighbours_Å": {"Si6": "H73 1.49, Si13 2.35, Si12 2.36, Si8 2.40", "Si7": "H74 1.49, Si15 2.35, Si13 2.36, Si2 2.39", "H73": "Si6 1.49", "H74": "Si7 1.49"}, "loewdin_charges_e": {"Si6": 0.17, "Si7": 0.17, "H73": -0.04, "H74": -0.04, "mean of all atoms": 0.04}, "moments_muB": {"cell": 0.0, "Si2": 0.56, "Si8": -0.56}, "gap_eV": {"r²SCAN+rVV10": 0.6, "HSE06-D3(BJ)": 0.94}, "band_edges_from_the_vacuum_eV": {"r²SCAN+rVV10": {"highest_filled": -5.09, "lowest_empty": -4.49}, "HSE06-D3(BJ)": {"highest_filled": -5.24, "lowest_empty": -4.3}}, "dipole_e_Å": -0.05}, {"state": "the path's start", "is": "a minimum", "energy_eV": 0.0, "lengths_Å": {"H73–H74": 3.88, "Si6–H73": 1.49, "Si7–H74": 1.49}}, {"state": "the saddle", "is": "a saddle", "energy_eV": 2.26, "lengths_Å": {"H73–H74": 0.82, "Si6–H73": 2.2, "Si7–H74": 2.19}, "angles_deg": {"Si6–H73–H74": 131, "Si7–H74–H73": 131}, "imaginary_wavenumber_per_cm": 197, "stiff_vibrations_per_cm": [2930], "bonded_neighbours_Å": {"Si6": "Si13 2.32, Si12 2.36, Si8 2.36", "Si7": "Si13 2.34, Si15 2.36, Si2 2.37", "H73": "H74 0.82", "H74": "H73 0.82"}, "loewdin_charges_e": {"Si6": 0.07, "Si7": 0.01, "H73": 0.01, "H74": 0.02, "mean of all atoms": 0.04}, "moments_muB": {"cell": 0.0, "Si2": -0.52, "Si8": 0.52, "Si7": 0.14, "Si6": -0.13}, "gap_eV": {"r²SCAN+rVV10": 0.52, "HSE06-D3(BJ)": 0.82}, "dipole_e_Å": -0.06}, {"state": "the path's end", "is": "a minimum", "energy_eV": 2.12, "lengths_Å": {"H73–H74": 0.74, "Si6–H73": 3.56, "Si7–H74": 3.38}, "stiff_vibrations_per_cm": [4390], "bonded_neighbours_Å": {"Si6": "Si8 2.32, Si13 2.33, Si12 2.34", "Si7": "Si2 2.32, Si15 2.33, Si13 2.34", "H73": "H74 0.74", "H74": "H73 0.74"}, "loewdin_charges_e": {"Si6": 0.04, "Si7": 0.03, "H73": 0.04, "H74": 0.03, "mean of all atoms": 0.04}, "moments_muB": {"cell": 0.0, "Si2": -0.46, "Si8": 0.45, "Si6": -0.44, "Si7": 0.44}, "gap_eV": {"r²SCAN+rVV10": 0.45, "HSE06-D3(BJ)": 0.75}, "dipole_e_Å": -0.07}, {"state": "the surface after the step", "is": "a minimum", "bonded_neighbours_Å": {"Si6": "Si13 2.33, Si12 2.33, Si8 2.34", "Si7": "Si2 2.34, Si13 2.38, Si15 2.38"}, "loewdin_charges_e": {"Si6": 0.24, "Si7": -0.12, "mean of all atoms": 0.04}, "gap_eV": {"r²SCAN+rVV10": 0.45, "HSE06-D3(BJ)": 0.8}, "band_edges_from_the_vacuum_eV": {"r²SCAN+rVV10": {"highest_filled": -5.34, "lowest_empty": -4.9}, "HSE06-D3(BJ)": {"highest_filled": -5.5, "lowest_empty": -4.7}}, "dipole_e_Å": -0.16}, {"state": "the leaving gas", "is": "a molecule of H₂", "lengths_Å": {"H73–H74": 0.74}, "stiff_vibrations_per_cm": [4431], "bonded_neighbours_Å": {"H73": "H74 0.74", "H74": "H73 0.74"}, "loewdin_charges_e": {"H73": 0.04, "H74": 0.04, "mean of all atoms": 0.04}, "homo_lumo_gap_eV": {"r²SCAN+rVV10": 10.91, "HSE06-D3(BJ)": 11.49}}]}, "structures": {"about": "Positions in Å of the reacting groups and the atoms that hold them, with the vacuum along +z. The slab is periodic in its plane, so two bonded atoms may be printed a cell apart. The minima and saddles are r²SCAN+rVV10's.", "the path's start": "Si2 4.91 10.38 14.90; Si6 5.93 5.90 14.98; Si7 3.25 8.67 14.99; Si8 7.61 7.62 14.94; Si12 6.92 4.12 13.80; Si13 4.15 6.86 13.78; Si15 1.45 9.56 13.75; H73 5.56 5.56 16.39; H74 2.85 8.33 16.38", "the saddle": "Si2 4.90 10.36 14.87; Si6 5.91 5.97 14.86; Si7 3.30 8.61 15.00; Si8 7.60 7.62 14.90; Si12 6.92 4.10 13.84; Si13 4.12 6.86 13.68; Si15 1.47 9.53 13.81; H73 4.75 6.78 16.55; H74 4.17 7.36 16.58", "the path's end": "Si2 4.88 10.38 14.85; Si6 5.98 5.93 14.84; Si7 3.27 8.71 14.91; Si8 7.60 7.59 14.90; Si12 6.95 4.08 13.79; Si13 4.13 6.85 13.79; Si15 1.43 9.58 13.75; H73 3.62 5.94 17.50; H74 3.43 6.65 17.58"}, "notes_on_the_results": {"doubts": ["A further relaxation, which began with an unpaired electron on each lone dangling bond, lowered the surface before the step by 0.17 eV in r²SCAN+rVV10, and the values use that form. The way to it wasn't calculated, and any other state with two such bonds may be too high by about as much.", "In at least one state a bare dimer is flat, with opposed spins, where the clean face's are buckled. ", "The products apart lie below the path's end, so the surface or the molecule has rearranged, and the desorption energy is no plain binding energy.", "DFT gives the saddle a second imaginary vibration, of 241i cm⁻¹, so it may be no true transition state."]}, "run_times": ["relaxations with the learned potential PET-MAD and D3(BJ) (74 atoms): 38 s on 8 vCPUs (AMD EPYC).", "r²SCAN+rVV10 relaxation in our DFT code, with the learned potential PET-MAD choosing the steps, 7 runs (72 to 76 atoms): 39 to 294 s each on 16 vCPUs (AMD EPYC, Intel Xeon).", "r²SCAN+rVV10 single point in our DFT code, with a search for lower electronic states, 9 runs (72 to 74 atoms): 112 to 523 s each on 16 vCPUs (AMD EPYC, Intel Xeon).", "search for the step's paths with the learned potential PET-MAD and D3(BJ) (74 atoms): 716 s on 16 vCPUs (AMD EPYC).", "r²SCAN+rVV10 search for saddles and their ends in our DFT code, with the learned potential PET-MAD choosing the steps (74 atoms): 1,182 s on 16 vCPUs (AMD EPYC).", "r²SCAN+rVV10 relaxation of a molecule in our DFT code, with the learned potential PET-MAD choosing the steps (2 atoms): 24 s on 8 vCPUs (AMD EPYC).", "r²SCAN+rVV10 single point of a molecule in our DFT code, with a search for lower electronic states (2 atoms): 29 s on 8 vCPUs (AMD EPYC).", "rev-vdW-DF2 single point of a molecule in our DFT code, with a search for lower electronic states (2 atoms): 16 s on 8 vCPUs (AMD EPYC).", "RPBE single point of a molecule in our DFT code, with a search for lower electronic states (2 atoms): 7 s on 8 vCPUs (Intel Xeon).", "HSE06-D3(BJ) single point of a molecule in our DFT code, with a search for lower electronic states (2 atoms): 11 s on 8 vCPUs (Intel Xeon).", "rev-vdW-DF2 single point in our DFT code, with a search for lower electronic states (74 atoms): 124 s on 16 vCPUs (AMD EPYC).", "RPBE single point in our DFT code, with a search for lower electronic states (74 atoms): 44 s on 16 vCPUs (AMD EPYC).", "HSE06-D3(BJ) single point in our DFT code, with a search for lower electronic states (74 atoms): 183 s on 16 vCPUs (AMD EPYC).", "rev-vdW-DF2 single points on 3 structures in our DFT code, with a search for lower electronic states (74 atoms): 261 s on 16 vCPUs (AMD EPYC).", "RPBE single points on 3 structures in our DFT code, with a search for lower electronic states (74 atoms): 985 s on 16 vCPUs (Intel Xeon).", "HSE06-D3(BJ) single points on 3 structures in our DFT code, with a search for lower electronic states (74 atoms): 650 s on 16 vCPUs (AMD EPYC).", "r²SCAN+rVV10 force constants by finite differences in our DFT code, 4 runs (72 to 74 atoms): 252 to 1,775 s each on 16 vCPUs (AMD EPYC).", "r²SCAN+rVV10 force constants by finite differences in our DFT code (2 atoms): 29 s on 8 vCPUs (Intel Xeon)."]}